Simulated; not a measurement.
{"material": "amorphous SiO₂/largely crystalline HfO₂ with an oxide layer of 50% Li and 50% U", "family": "dipole layers between amorphous silica and largely crystalline hafnia", "design": {"dopant": "Li", "codopant": "U", "share": 50}, "added_cations_1e14_per_cm2": {"Li": 3.63, "U": 3.63}, "method": "Learned potentials made this structure. NEP89 quenched the two films, and PET-MAD relaxed them, and then, with every mass set to 25 u, melted the middle of the stack at 5000 K, held it at 3200 K for 4.5 ps, cooled it to 1400 K in 9 ps and then to 100 K, and relaxed it. r²SCAN at 500 eV (PAW, Γ point, dipole correction) then relaxed it for up to 12 steps, towards 0.12 eV/Å. Atoms tagged 0 stayed where the potentials put them, and those tagged 2 moved as one body. The undoped stacks' and crystalline oxides' values were calculated beforehand in the DFT code, with the same PAW files. A threshold shift is the vacuum step of a blank, which is the same stack with a layer of HfO₂, less this stack's.", "check_against_measurements": "This method missed its check: for six elements, differences between mean shifts were 0.32 V off, where 0.25 was allowed and predicting no change gives 0.44. That supports a large change's direction, and not its size. The other quantities are unchecked. No measured shift was compared for Li. No measured shift was compared for U.", "limits": "There is no silicon channel, gate metal or fixed charge, and the layer was put at the interface by hand. The potentials have no explicit long-range electrostatics. PET-MAD's energies favour large dipoles more than r²SCAN's do, so it probably exaggerates differences between layers. The slab's free faces can set its gap. The melt's height is fixed by an assumed volume for each oxide, which the added thickness mostly repeats.", "note": "This is one small glass. Its step scatters from glass to glass by 0.6 to 1.2 V, depending on the layer, so only the mean of many is a prediction. A state's shares are as the DFT code divides it among the atoms, and another division would give other shares.", "zero_of_the_shifts": "The blank only adds HfO₂ to HfO₂, which should shift nothing, yet its vacuum step lies 0.26 ± 0.05 V from that of the stack with no layer, for an unknown cause. So the zero of these shifts is unsure by about that much, and those from the blank were mostly more negative than the measured ones.", "threshold_shift_of_all_cells_V": {"mean": -0.603, "standard_error": 0.077, "cells": 122, "mean_from_the_stack_with_no_layer": -0.338}, "r2SCAN": {"vacuum_step_hafnia_less_silica_eV": -0.418, "slab_gap_eV": 1.202, "highest_filled_state_shares": {"O": 0.95, "Si": 0.0, "Hf": 0.04, "Li": 0.0, "U": 0.0}, "lowest_empty_state_shares": {"O": 0.1, "Si": 0.0, "Hf": 0.0, "Li": 0.0, "U": 0.9}, "threshold_shift_V": -0.129, "largest_force_left_eV_per_angstrom": 0.037, "dopants": {"Li": {"effective_coordination_number": 3.32, "oxygen_bond_angstrom": 1.973, "share_of_its_oxygens_on_Si": 0.57, "share_of_its_oxygens_on_Hf": 0.29}, "U": {"effective_coordination_number": 3.56, "oxygen_bond_angstrom": 1.956, "share_of_its_oxygens_on_Si": 0.41, "share_of_its_oxygens_on_Hf": 0.29}}, "Si_O_Si_bridges": 39, "oxygens_on_one_Si": 18, "O_O_bonds": 0}, "structure_from_the_learned_potentials": {"cell_angstrom": [10.5, 10.5, 29.0], "elements": "O O Si Si O O O O O Si O O O Si Si Si O O Si O Si O O Si O Si O Si O O O O O O O Si Si O Si O Si Si Si O O O Si Si O Si O O O O Si O O Si O O O O O O Si O O O O O Si O Hf O O O O Hf Hf Hf O O O O O Hf O Hf O Hf O O O O Hf Hf O O Hf O O O Hf Hf Hf O O O O Hf O O Hf O O Hf Hf O O O O O O O O Hf O Hf O O O O Hf O O O Hf Hf O Hf O O Hf O O O Li U O O O Li U O O O O O U O O O Li U O Li", "tags": "0101110001010011111010110011101101100000001000010100000110111011010100112212122211112121211122221212111212221122211211221221111211121221222112121111111111111111111111", "positions_angstrom": [[4.548, 9.423, 6.377], [10.014, 3.742, 9.182], [1.286, 8.733, 8.986], [0.745, 2.844, 9.68], [3.189, 1.075, 14.323], [2.666, 8.346, 12.001], [8.358, 1.677, 8.547], [8.595, 7.397, 7.84], [8.01, 4.345, 7.652], [4.965, 6.274, 10.281], [7.079, 8.586, 5.887], [3.8, 0.26, 10.516], [4.397, 6.359, 8.764], [4.321, 5.8, 7.267], [8.351, 8.005, 14.488], [1.589, 0.752, 14.233], [7.58, 5.399, 12.598], [0.157, 1.989, 10.944], [7.683, 5.099, 11.066], [0.946, 1.65, 8.529], [9.311, 7.228, 9.322], [2.76, 8.645, 8.298], [5.97, 1.437, 9.779], [0.152, 2.818, 15.468], [8.089, 6.135, 5.661], [7.242, 4.876, 6.308], [7.979, 8.428, 12.922], [4.344, 1.669, 9.907], [6.989, 7.632, 15.306], [6.336, 0.711, 5.405], [6.007, 10.407, 12.209], [3.817, 5.475, 11.098], [6.229, 2.314, 7.445], [5.167, 7.755, 10.892], [4.222, 6.656, 19.64], [0.662, 1.818, 6.918], [0.393, 9.435, 6.311], [3.767, 2.085, 8.379], [6.037, 2.273, 5.847], [2.039, 2.406, 6.342], [8.977, 3.139, 8.116], [6.831, 1.205, 8.445], [1.309, 9.192, 11.883], [0.237, 0.528, 6.012], [6.647, 10.227, 7.824], [4.456, 2.57, 5.706], [3.451, 2.866, 6.962], [8.973, 8.974, 11.796], [1.895, 8.942, 5.87], [3.012, 4.096, 11.289], [9.952, 2.892, 6.833], [6.951, 3.549, 5.335], [3.434, 4.455, 7.244], [9.718, 8.455, 5.718], [8.378, 7.651, 6.253], [4.033, 2.833, 11.021], [1.94, 3.815, 10.058], [3.227, 8.516, 6.724], [8.835, 8.537, 10.217], [1.056, 0.033, 15.549], [10.089, 4.387, 12.347], [3.613, 6.975, 6.397], [9.038, 0.091, 11.685], [6.319, 5.4, 10.218], [6.135, 9.835, 6.327], [8.84, 5.962, 10.19], [0.512, 7.299, 9.163], [7.183, 4.16, 15.933], [0.296, 9.447, 7.924], [5.799, 5.492, 6.701], [4.219, 0.945, 15.638], [1.143, 9.654, 10.311], [1.606, 0.037, 22.135], [5.441, 8.791, 21.656], [9.689, 1.907, 16.429], [0.238, 0.041, 23.608], [1.328, 7.092, 19.788], [9.443, 1.786, 23.235], [1.605, 7.037, 22.134], [9.443, 8.785, 23.238], [4.294, 0.346, 19.213], [9.331, 7.013, 19.809], [4.1, 5.07, 17.599], [3.953, 7.393, 16.362], [5.486, 7.04, 23.614], [7.842, 7.104, 18.406], [8.298, 0.036, 23.663], [5.234, 4.946, 19.469], [2.718, 1.787, 21.851], [0.15, 5.35, 19.417], [1.752, 1.76, 18.201], [9.022, 9.3, 15.21], [0.238, 7.04, 23.608], [8.298, 3.537, 23.662], [4.19, 8.785, 23.239], [6.854, 7.037, 22.14], [9.043, 8.617, 17.861], [0.19, 5.293, 21.651], [2.601, 10.38, 18.201], [7.966, 1.787, 21.852], [0.996, 9.121, 17.735], [9.193, 5.487, 17.792], [9.92, 10.197, 16.734], [1.605, 3.537, 22.134], [5.252, 8.838, 19.565], [8.297, 7.036, 23.665], [5.486, 0.039, 23.612], [7.967, 5.288, 21.851], [6.186, 8.491, 17.803], [5.728, 1.727, 19.507], [7.968, 8.786, 21.852], [5.486, 3.539, 23.614], [4.19, 5.286, 23.24], [4.2, 3.182, 19.267], [9.376, 3.298, 19.057], [4.191, 1.786, 23.241], [5.383, 8.77, 15.892], [6.69, 7.269, 20.044], [0.191, 8.791, 21.651], [5.44, 5.292, 21.657], [1.241, 3.632, 20.047], [0.238, 3.538, 23.606], [3.045, 3.538, 23.662], [1.618, 6.486, 14.567], [5.631, 0.248, 15.293], [0.28, 1.792, 19.57], [6.676, 3.545, 20.065], [6.855, 0.036, 22.14], [6.62, 10.451, 20.058], [1.583, 3.27, 16.005], [6.928, 2.074, 17.871], [3.046, 0.036, 23.663], [2.981, 6.78, 18.077], [0.19, 1.792, 21.649], [2.719, 8.787, 21.848], [6.647, 5.408, 18.1], [9.442, 5.287, 23.236], [6.854, 3.537, 22.14], [5.439, 1.792, 21.656], [2.829, 3.456, 17.605], [1.352, 10.454, 20.046], [3.045, 7.037, 23.661], [10.438, 8.759, 19.459], [2.718, 5.287, 21.85], [8.04, 3.458, 10.905], [4.111, 2.279, 16.533], [8.014, 5.059, 14.33], [8.102, 3.66, 17.502], [2.194, 4.328, 12.667], [10.474, 8.349, 12.238], [1.578, 5.238, 17.977], [5.602, 5.417, 16.459], [0.488, 5.478, 13.56], [4.588, 8.496, 13.927], [7.933, 2.248, 13.613], [3.377, 8.655, 18.777], [3.635, 10.15, 16.492], [1.447, 10.484, 12.812], [4.524, 9.403, 12.102], [9.858, 4.14, 14.998], [9.349, 6.708, 14.37], [0.476, 1.99, 14.023], [3.248, 7.359, 14.628], [9.091, 2.251, 12.259], [9.676, 0.34, 18.748], [10.003, 0.278, 9.846]]}, "structure_after_r2SCAN": {"cell_angstrom": [10.5, 10.5, 29.0], "elements": "O O Si Si O O O O O Si O O O Si Si Si O O Si O Si O O Si O Si O Si O O O O O O O Si Si O Si O Si Si Si O O O Si Si O Si O O O O Si O O Si O O O O O O Si O O O O O Si O Hf O O O O Hf Hf Hf O O O O O Hf O Hf O Hf O O O O Hf Hf O O Hf O O O Hf Hf Hf O O O O Hf O O Hf O O Hf Hf O O O O O O O O Hf O Hf O O O O Hf O O O Hf Hf O Hf O O Hf O O O Li U O O O Li U O O O O O U O O O Li U O Li", "tags": "0101110001010011111010110011101101100000001000010100000110111011010100112212122211112121211122221212111212221122211211221221111211121221222112121111111111111111111111", "positions_angstrom": [[4.548, 9.423, 6.377], [10.045, 3.758, 9.151], [1.286, 8.733, 8.986], [0.791, 2.889, 9.652], [3.503, 0.99, 14.233], [2.723, 8.059, 11.728], [8.358, 1.677, 8.547], [8.595, 7.397, 7.84], [8.01, 4.345, 7.652], [5.049, 6.158, 10.234], [7.079, 8.586, 5.887], [3.855, 0.134, 10.384], [4.397, 6.359, 8.764], [4.321, 5.8, 7.267], [8.528, 7.901, 14.335], [1.935, 0.574, 14.134], [7.636, 5.226, 12.553], [0.29, 2.083, 10.981], [7.744, 5.03, 11.001], [0.946, 1.65, 8.529], [9.318, 7.265, 9.313], [2.76, 8.645, 8.298], [5.984, 1.438, 9.778], [0.423, 2.669, 15.223], [8.089, 6.135, 5.661], [7.242, 4.876, 6.308], [8.089, 8.368, 12.809], [4.354, 1.588, 9.865], [7.204, 7.433, 15.14], [6.336, 0.711, 5.405], [6.028, 10.248, 12.075], [3.934, 5.356, 11.086], [6.229, 2.314, 7.445], [5.339, 7.616, 10.853], [4.53, 6.478, 19.43], [0.662, 1.818, 6.918], [0.393, 9.435, 6.311], [3.767, 2.085, 8.379], [6.037, 2.273, 5.847], [2.039, 2.406, 6.342], [8.977, 3.139, 8.116], [6.831, 1.205, 8.445], [1.459, 9.048, 11.797], [0.237, 0.528, 6.012], [6.647, 10.227, 7.824], [4.456, 2.57, 5.706], [3.451, 2.866, 6.962], [9.093, 9.044, 11.768], [1.895, 8.942, 5.87], [3.078, 4.007, 11.228], [9.952, 2.892, 6.833], [6.951, 3.549, 5.335], [3.434, 4.455, 7.244], [9.718, 8.455, 5.718], [8.378, 7.651, 6.253], [4.004, 2.686, 11.018], [2.016, 3.849, 9.97], [3.227, 8.516, 6.724], [8.921, 8.61, 10.191], [1.355, -0.164, 15.411], [10.278, 4.664, 11.962], [3.613, 6.975, 6.397], [9.219, 0.156, 11.741], [6.367, 5.23, 10.145], [6.135, 9.835, 6.327], [8.806, 6.0, 10.151], [0.512, 7.299, 9.163], [7.458, 3.911, 15.741], [0.296, 9.447, 7.924], [5.799, 5.492, 6.701], [4.508, 0.788, 15.552], [1.188, 9.662, 10.299], [1.953, -0.193, 21.867], [5.788, 8.561, 21.388], [9.916, 1.82, 16.194], [0.585, -0.19, 23.34], [1.63, 6.882, 19.568], [9.79, 1.556, 22.967], [1.952, 6.807, 21.866], [9.79, 8.555, 22.97], [4.545, 0.124, 19.016], [9.621, 6.741, 19.509], [4.295, 4.829, 17.458], [4.219, 7.165, 16.167], [5.833, 6.81, 23.346], [8.09, 6.9, 18.122], [8.645, -0.194, 23.395], [5.502, 4.74, 19.262], [3.065, 1.557, 21.583], [0.385, 5.098, 19.171], [1.909, 1.483, 17.892], [9.238, 9.179, 15.022], [0.586, 6.809, 23.34], [8.645, 3.307, 23.394], [4.538, 8.555, 22.971], [7.202, 6.807, 21.872], [9.315, 8.406, 17.631], [0.538, 5.062, 21.382], [2.866, 10.172, 17.985], [8.313, 1.557, 21.583], [1.259, 8.897, 17.52], [9.417, 5.209, 17.486], [10.19, 10.005, 16.561], [1.953, 3.307, 21.866], [5.523, 8.622, 19.338], [8.644, 6.806, 23.396], [5.834, -0.192, 23.344], [8.314, 5.058, 21.582], [6.456, 8.299, 17.576], [5.975, 1.498, 19.264], [8.316, 8.556, 21.584], [5.834, 3.308, 23.346], [4.537, 5.056, 22.972], [4.464, 2.98, 19.153], [9.713, 3.158, 18.94], [4.538, 1.555, 22.972], [5.595, 8.599, 15.724], [7.013, 7.055, 19.778], [0.538, 8.561, 21.383], [5.787, 5.061, 21.388], [1.676, 3.386, 19.671], [0.585, 3.308, 23.338], [3.392, 3.308, 23.394], [1.772, 6.383, 14.461], [5.926, 0.1, 15.201], [0.522, 1.564, 19.325], [7.01, 3.321, 19.751], [7.202, -0.194, 21.872], [6.91, 10.244, 19.793], [1.759, 3.216, 15.872], [7.171, 1.844, 17.602], [3.393, -0.194, 23.394], [3.238, 6.585, 17.894], [0.538, 1.562, 21.381], [3.066, 8.557, 21.58], [6.875, 5.204, 17.84], [9.789, 5.056, 22.968], [7.201, 3.307, 21.872], [5.786, 1.562, 21.388], [2.942, 3.276, 17.602], [1.635, 10.232, 19.788], [3.392, 6.806, 23.393], [10.735, 8.493, 19.234], [3.065, 5.057, 21.581], [8.191, 3.398, 10.887], [4.302, 2.037, 16.54], [8.112, 5.064, 14.288], [8.315, 3.435, 17.371], [2.285, 4.214, 12.618], [10.575, 8.344, 12.222], [1.776, 5.103, 17.736], [5.767, 5.06, 16.265], [0.67, 5.528, 13.308], [4.718, 8.372, 13.756], [7.938, 2.121, 13.465], [3.656, 8.448, 18.54], [3.902, 9.914, 16.272], [1.945, 10.238, 12.739], [4.548, 9.254, 11.951], [10.086, 3.807, 14.372], [9.512, 6.588, 14.21], [0.81, 1.753, 13.854], [3.51, 7.074, 14.473], [9.272, 2.385, 12.35], [9.907, 0.143, 18.519], [10.108, 0.356, 9.92]]}, "run_times": ["melt and quench of 2 cells with the learned potential PET-MAD, 64 runs (166 atoms): 2,204 to 5,526 s each on 4 vCPUs (AMD EPYC, Intel Xeon).", "r²SCAN relaxation, 127 runs (166 atoms): 460 to 5,782 s each on 16 vCPUs (AMD EPYC, Intel Xeon).", "HSE06 single point, 4 runs (166 atoms): 668 to 1,312 s each on 16 vCPUs (AMD EPYC, Intel Xeon)."]}